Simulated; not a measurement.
{"formula": "Sb2Se3", "space_group": "Pnma", "property": "the phonon spectrum, its stability, and the vibrational entropy and zero-point energy", "method": {"name": "harmonic phonons, starting from the crystal as relaxed in r²SCAN+rVV10", "program": "dft", "settings": {"functional": "r2SCAN"}, "run_in": "r²SCAN+rVV10", "as_run": ["Harmonic phonons with r²SCAN+rVV10, by frozen waves at 8 distinct wavevectors, interpolated by phonopy from a superlattice that is at least 7 Å across. The LO–TO splitting is from Born charges and ε∞ found by perturbation theory with r²SCAN."], "by_quantity": ["standard entropy: r²SCAN+rVV10, harmonic, at 298 K", "heat capacity: r²SCAN+rVV10, harmonic, at constant volume, at 298 K", "highest phonon at Γ without LO–TO splitting: r²SCAN+rVV10, harmonic"], "in_general": "Force constants come from frozen waves, after relaxing the crystal again if the functional is another, and the LO–TO splitting from Born charges. Anharmonicity is left out, so a structure that heat keeps stable can have imaginary modes. Soft modes depend strongly on the cell, and therefore on the functional. Nine in ten simple crystals' entropies lie within 6% of measured ones (76 tests; CRC Handbook; Robie and Hemingway, 1995). The DFT code gives the forces and Born charges. Our own scripts find the force constants and frequencies at the calculated wavevectors. phonopy interpolates between them, and the scripts sum over its modes."}, "notes": ["Harmonic phonons with r²SCAN+rVV10, by frozen waves at 8 distinct wavevectors, interpolated by phonopy from a superlattice that is at least 7 Å across. The LO–TO splitting is from Born charges and ε∞ found by perturbation theory with r²SCAN.", "Dispersion: every mode's frequency in cm⁻¹ along three lines from Γ, in the reciprocal axes of the conventional cell, up to the wave that doubles the primitive cell. A point with * is interpolated. At ζ = 0 the modes have the field of a long wave along that line. On a superlattice under 10 Å across, a low mode with * can be off by half or more, as one was in HfVGe."], "caution": "Some of these results are doubtful; see the notes after them.", "structure": {"cell": {"a": 12.01, "b": 3.989, "c": 11.599}, "sites": [["Sb", "4c", 0.0302, 0.25, 0.1708], ["Sb", "4c", 0.3551, 0.25, 0.9615], ["Se", "4c", 0.053, 0.25, 0.6287], ["Se", "4c", 0.2105, 0.25, 0.306], ["Se", "4c", 0.372, 0.25, 0.5541]], "relaxed_in": "r²SCAN+rVV10", "starting_structure": "a measured one from the Crystallography Open Database"}, "values": {"has_no_imaginary_phonon_by_r²SCAN+rVV10": true, "lowest_optical_phonon_at_Γ_(negative_if_imaginary)_by_r²SCAN+rVV10_in_cm⁻¹": 18, "highest_phonon_at_Γ_without_the_LO_shift_by_r²SCAN+rVV10_in_cm⁻¹": 230, "lowest_phonon_among_the_waves_that_double_the_cell_(negative_if_imaginary)_by_r²SCAN+rVV10_in_cm⁻¹": 13, "most_imaginary_phonon_(negative_or_0_if_there_is_none)_by_r²SCAN+rVV10_in_cm⁻¹": 0, "top_of_the_phonon_spectrum_by_r²SCAN+rVV10_in_cm⁻¹": 231, "mean_phonon_frequency_by_r²SCAN+rVV10_in_cm⁻¹": 116, "ratio_of_the_lowest_phonon_gap's_upper_edge_to_its_lower_(1_if_there_is_no_gap)_by_r²SCAN+rVV10": 1, "zero-point_energy_by_r²SCAN+rVV10_in_meV_per_atom": 21.7, "vibrational_entropy_at_298_K_by_r²SCAN+rVV10_in_J/(K·mol_of_atoms)": 43.3, "harmonic_heat_capacity_at_298_K_by_r²SCAN+rVV10_in_J/(K·mol_of_atoms)": 24.2}, "notes_on_the_results": {"notes": ["Stability: no mode is imaginary at the wavevectors that were calculated. Between them the interpolation dips to 10i cm⁻¹ in a few modes, which is probably its own error. A weak instability to a uniform strain can be missed.", "At Γ the optical modes are at 18, 29, 36, 40, 42, 44, 44, 50, 50, 52, 53, 54, 54, 60, 62, 63, 72, 82, 84, 87, 90, 91, 91, 98, 99, 102, 103, 110, 113, 116, 118, 126, 126, 129, 130, 131, 133, 149, 150, 152, 153, 161, 163, 173, 175, 185, 186, 186, 191, 195, 203, 206, 209, 213, 213, 224 and 230 cm⁻¹. That is without the field of a longitudinal wave, which raises no mode above the highest. No mode elsewhere is higher.", "On the zone's boundary, where a wave doubles the cell, the lowest mode at each point is 13 cm⁻¹ at q = (1/2, 0, 0), 23 cm⁻¹ at q = (0, 0, 1/2), 23 cm⁻¹ at q = (1/2, 0, 1/2), 37 cm⁻¹ at q = (0, 1/2, 0), 37 cm⁻¹ at q = (1/2, 1/2, 0), 39 cm⁻¹ at q = (0, 1/2, 1/2) and 39 cm⁻¹ at q = (1/2, 1/2, 1/2). The softest has 54% of its kinetic energy on Sb and 46% on Se, and moves the atoms mostly along b. Sb moves furthest. Here q is in the reciprocal axes of the conventional cell.", "The spectrum has no gap wider than 6 cm⁻¹.", "The mean frequency is 116 cm⁻¹. By element it is 99 for Sb and 128 for Se. At 298 K the root-mean-square displacement along one axis, averaged over all directions, is 0.156 Å for Sb and 0.131 Å for Se. No displacement here counts as a value, and each may be far off, since they rest on the longest waves, which the interpolation makes too soft.", "The zero-point energy is 21.7 meV per atom, and the vibrational free energy, with it, is −54 meV per atom at 298 K, −220 at 600 K and −499 at 1000 K. At 298 K the entropy is 43.3 and the heat capacity at constant volume 24.2 J/(K·mol of atoms), which is 97% of 3R. These leave out anharmonicity and thermal expansion.", "Along (ζ, 0, 0), ζ = 0: 0 (×3), 18, 30, 36, 40, 42, 44 (×2), 50, 50, 52, 54, 54, 54, 62, 62, 63, 72, 82, 84, 87, 90, 91, 92, 98, 99, 102, 103, 110, 113, 116, 118, 126, 126, 129, 130, 131, 135, 149, 150, 152, 153, 161, 164, 173, 175, 185, 186, 191, 191, 195, 203, 206, 210, 213, 213, 230, 231; ζ = 1/4*: 7, 11, 15, 17, 28, 36, 40, 42, 43, 44, 50, 50, 52, 54, 54, 55, 59, 62, 65, 71, 83, 85, 86, 88, 92, 92, 98, 100, 102, 103, 111, 113, 116, 117, 126, 126, 129, 130, 132, 134, 149, 150, 152, 153, 161, 164, 174, 175, 185, 185, 190, 191, 195, 200, 208, 210, 213, 213, 230, 231; ζ = 1/2: 13 (×2), 21 (×2), 29 (×2), 40 (×2), 43 (×2), 50 (×2), 53 (×2), 54 (×2), 60 (×2), 69 (×2), 84 (×2), 86 (×2), 92 (×2), 99 (×2), 102 (×2), 112 (×2), 117 (×2), 126 (×2), 130 (×2), 133 (×2), 150 (×2), 152 (×2), 162 (×2), 175 (×2), 185 (×2), 191 (×2), 197 (×2), 209 (×2), 213 (×2), 231 (×2).", "Along (0, ζ, 0), ζ = 0: 0 (×3), 18, 29, 36, 40, 42, 44 (×2), 50, 52, 53, 54, 54, 55, 60, 62, 63, 72, 84, 87, 90, 91, 91, 98, 99, 102, 103, 110, 113, 116, 118, 124, 126, 129, 130, 131, 133, 138, 149, 152, 153, 161, 163, 173, 175, 185, 186, 186, 191, 191, 195, 203, 206, 209, 213, 213, 224, 230; ζ = 1/4*: 27, 30, 32, 34, 36, 41, 48, 53, 54, 57, 65, 67, 67, 69, 75, 76, 78 (×2), 79, 84, 87, 89, 89, 92, 92, 93, 94, 97, 113, 117, 117, 120, 126, 127, 128, 130, 140, 141, 141, 145, 149, 149, 151, 155, 160, 165, 166, 168, 172, 173, 183, 185, 192, 193, 200, 202, 207, 210, 215, 215; ζ = 1/2: 37 (×2), 38 (×2), 49 (×2), 57 (×2), 62 (×2), 63 (×2), 65 (×2), 68 (×2), 74 (×2), 77 (×2), 86 (×2), 88 (×2), 100 (×2), 102 (×2), 112 (×2), 119 (×2), 124 (×2), 126 (×2), 141 (×2), 141 (×2), 146 (×2), 148 (×2), 161 (×2), 162 (×2), 172 (×2), 179 (×2), 190 (×2), 196 (×2), 211 (×2), 211 (×2).", "Along (0, 0, ζ), ζ = 0: 0 (×3), 18, 29, 40, 42, 42, 44 (×2), 50, 50, 52, 53, 54, 54, 60, 62, 72, 82, 84, 87, 87, 90, 91, 98, 99, 102, 103, 108, 110, 113, 116, 118, 126, 126, 129, 130, 133, 141, 149, 150, 152, 153, 163, 173, 175, 185, 185, 186, 191, 193, 195, 206, 207, 209, 213, 213, 224, 231; ζ = 1/4*: 13, 14, 19, 21, 27, 35, 40, 42, 43, 43, 46, 47, 56, 56, 56, 58, 59, 62, 81, 81, 82, 83, 86, 87, 93, 101, 102, 103, 106, 107, 111, 113, 116, 116, 126, 126, 129, 130, 135, 141, 149, 150, 152, 152, 166, 174, 175, 183, 184, 184, 191, 191, 197, 204, 207, 208, 215, 216, 223, 229; ζ = 1/2: 23 (×2), 24 (×2), 28 (×2), 41 (×2), 42 (×2), 43 (×2), 57 (×2), 57 (×2), 60 (×2), 77 (×2), 84 (×2), 88 (×2), 101 (×2), 103 (×2), 108 (×2), 112 (×2), 115 (×2), 126 (×2), 130 (×2), 138 (×2), 150 (×2), 152 (×2), 174 (×2), 177 (×2), 183 (×2), 191 (×2), 200 (×2), 207 (×2), 217 (×2), 224 (×2)."], "on_the_method": {"caveats": ["Stability: no mode is imaginary at the wavevectors that were calculated. Between them the interpolation dips to 10i cm⁻¹ in a few modes, which is probably its own error."]}}, "run_times": {"this_calculation": ["r²SCAN+rVV10 single point (20 atoms, 48 k-points): 4.9 min on 4 vCPUs (Intel Xeon).", "r²SCAN+rVV10 single point, 82 runs: from 67 s (20 atoms, 48 k-points) to 15 min (40 atoms, 24 k-points) on 16 vCPUs, summing to 6.1 h.", "r²SCAN DFPT permittivity and Born charges with their ground state (20 atoms, 40 k-points, 960-point k-mesh for the field's response in a reduced basis): 16 min on 16 vCPUs (AMD EPYC).", "phonopy, phonon spectrum and thermal properties from given force constants (20 atoms): 4 s on 4 vCPUs (AMD EPYC).", "phonopy, phonon dispersion from given force constants (20 atoms): 3 s on 4 vCPUs (AMD EPYC).", "Together these used 103 vCPU-hours."]}}